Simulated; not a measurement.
{"formula": "Ca4SnAs", "space_group": "P4/mmm", "property": "plasma frequency and Fermi velocity", "method": {"name": "r²SCAN", "program": "The DFT code and BoltzTraP2 26.3.1", "known_error": "In our tests on 28 metals, its plasma frequencies missed the measured ones by 13% in the median and were mostly too high, most of all in the magnets Fe and FeSn, at 1.7 and 2.6 times the measured."}, "notes": ["BoltzTraP2 interpolated the bands from 112 irreducible k-points. The sums over the Fermi surface are at 300 K, without spin–orbit coupling. The plasma frequency is Drude's, unscreened. All electrons are taken to have one mean free path λ, which isn't calculated. Correlations that make electrons heavier are left out.", "These are the figures of the magnetic order that is given, and can change much with that order."], "caution": "Some of these results are doubtful; see the notes after them.", "structure": {"cell": {"a": 5.132, "c": 7.266}, "sites": [["Ca", "4i", 0, 0.5, 0.261], ["Sn", "1a", 0, 0, 0], ["As", "1d", 0.5, 0.5, 0.5]], "relaxed_in": "r²SCAN", "starting_structure": "a calculated one from the Alexandria database"}, "values": {"plasma_frequency_eV": 1.4, "rms_fermi_velocity_1e5_m_per_s": 3.03, "resistivity_times_mean_free_path_1e-16_ohm_m2": 82.6, "lowest_plasma_frequency_eV": 1.38, "highest_plasma_frequency_eV": 1.43, "resistivity_times_mean_free_path_along_best_axis_1e-16_ohm_m2": 75.4, "resistivity_times_mean_free_path_along_worst_axis_1e-16_ohm_m2": 86.8}, "ground_state": {"method": "r²SCAN", "program": "dft", "energy_above_hull_meV_per_atom": null, "magnetic_order": "antiferromagnetic"}, "notes_on_the_results": {"notes": ["The plasma frequency is 1.38 eV in the ab plane and 1.43 along c, with a root mean square of 1.40. On their own k-mesh, these sums have 0.26 states per eV and atom at the Fermi level.", "The resistivity times λ is 86.8 × 10⁻¹⁶ Ω m² in the ab plane and 75.4 along c, with a harmonic mean of 82.6.", "In this method it has few carriers, whose number rests on a slight overlap of the bands, so these figures are only rough.", "The remaining notes are on the crystal's structure and ground state.", "The spin density's absolute value adds up to 0.45 μB per formula unit, and the moments within atomic spheres, without their signs, to 0.04. Before it's relaxed, this state lies 4.2 meV per atom below the one without spin, and 3.9 on a finer k-mesh. Another pattern of the spins is too close in energy to rank, so the pattern is in doubt, and with it the bands near the Fermi level. DFT often gives a metal weak moments that the real one lacks, so this one's may not be real.", "The lowest ferromagnetic state lies 2.9 meV per atom above this one, with the full k-points and before either is relaxed.", "The energy above the hull has no value, since the competing phases weren't searched for spins that no one atom holds, which could lower them too. The crystal's state without spin lies at least 54 meV per atom above the hull, by our list of measured and predicted phases in the same method, and perhaps much more."]}, "run_times": {"this_property": ["r²SCAN single point with band energies, 2 runs (12 atoms, 256 k-points, spin-polarised): 77 s (bands at 48 k-points) and 2.4 min (bands at 112 k-points) on 4 vCPUs (Intel Xeon).", "r²SCAN single point with band energies (12 atoms, 256 k-points, bands at 320 k-points, spin-polarised): 2.0 min on 16 vCPUs (Intel Xeon).", "BoltzTraP2, band interpolation and Boltzmann transport, 2 runs (12 atoms, 8 bands): 4 s (48 irreducible k-points) and 4 s (112 irreducible k-points) on 4 vCPUs.", "Together these used 47 vCPU-minutes."]}}